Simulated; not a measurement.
{"formula": "CaZnPF", "space_group": "P4/nmm", "property": "effective masses", "method": {"name": "r²SCAN without spin–orbit coupling or phonons, as the bare bands' conductivity masses, averaged over each edge's carriers at 300 K", "program": "The DFT code and BoltzTraP2 26.3.1", "known_error": "In our tests against HSE06 with spin–orbit coupling, r²SCAN's mean masses were 8% off for the electrons of 12 semiconductors and 13% off for the holes of nine, which were mostly too light."}, "notes": ["A carrier's mass is the harmonic mean over directions.", "The distance to the next band is the least at one k-point, among the states within 0.1 eV of the edge.", "Spin–orbit coupling splits a degenerate valence top, and can make the holes' density-of-states mass lighter.", "Values are capped at 50 mₑ. A heavier mass is only rough, and the interpolation's noise can make it far too light.", "The remaining notes are on the crystal's structure and ground state.", "The gap in r²SCAN is typically 20 to 30% too narrow, by our tests."], "values": {"electron_mass_mₑ": 0.29, "electron_masses_by_direction_mₑ": {"in the ab plane": 0.21, "along c": 1.6}, "electron_density_of_states_mass_mₑ": 0.39, "effective_density_of_conduction_states_at_300_K_per_cm3": 6.1e+18, "conduction_bottom_at": "Γ", "distance_to_the_next_conduction_band_eV": 0.4, "hole_mass_mₑ": 0.54, "hole_masses_by_direction_mₑ": {"in the ab plane": 0.36, "along c": "over 50"}, "hole_density_of_states_mass_mₑ": 4.3, "effective_density_of_valence_states_at_300_K_per_cm3": 2.3e+20, "valence_top_at": "Γ", "distance_to_the_next_valence_band_eV": 0.0}, "structure": {"origin_choice": 2, "cell": {"a": 3.893, "c": 8.638}, "sites": [["Ca", "2c", 0.25, 0.25, 0.3505], ["Zn", "2a", 0.75, 0.25, 0], ["P", "2c", 0.25, 0.25, 0.8267], ["F", "2b", 0.75, 0.25, 0.5]], "relaxed_in": "r²SCAN", "starting_structure": "a calculated one from the Alexandria database"}, "ground_state": {"method": "r²SCAN", "program": "dft", "energy_above_hull_meV_per_atom": 38, "magnetic_order": "none"}, "notes_on_the_results": {"notes": ["Holes, whose edge lies at Γ: 0.36 mₑ in the ab plane and 61 along c, with a harmonic mean of 0.54. Their density-of-states mass, with all bands and valleys, is 4.33 mₑ. Two bands meet at the edge, to within 5 meV."]}, "run_times": {"this_property": ["r²SCAN single point with band energies, 3 runs (8 atoms, 64 k-points): from 6 s (bands at 1 k-point) to 14 s (bands at 132 k-points) on 4 vCPUs (AMD EPYC), summing to 28 s.", "r²SCAN single point with band energies, 4 runs (8 atoms, 64 k-points): from 4 s (bands at 251 k-points) to 7 s (bands at 320 k-points) on 16 vCPUs (AMD EPYC), summing to 24 s.", "BoltzTraP2, band interpolation and Boltzmann transport (8 atoms, 4 bands, 659 irreducible k-points): 28 s on 4 vCPUs (AMD EPYC).", "Together these used 10 vCPU-minutes."]}}